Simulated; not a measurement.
{"formula": "Y2MnScS6", "space_group": "P2_1/c", "property": "magnetic ground state among collinear orders", "method": {"name": "r²SCAN", "program": "dft", "known_error": "On insulators without a U in our tests, it told rightly whether a magnet has a net moment or is an antiferromagnet in 124 of 135, missed measured ordered moments by 0.4 μB on average, and gave an order to 9 of 22 that really have none. Its competing phases and elements may have used one too. Put on one zero, their energies agreed within 0.13 meV per atom in nine of ten, but about one magnetic run in fifty ended in another state."}, "notes": ["The moments are spins alone, and a site's is that within a sphere whose radius is about 0.4 of its atom's shortest bond.", "A label such as S1 counts that element's sites, in the structure's order."], "caution": "Some of these results are doubtful; see the notes after them.", "structure": {"cell": {"a": 6.301, "b": 7.052, "c": 11.114, "beta": 124.51}, "sites": [["Y", "4e", 0.2082, 0.1074, 0.749], ["Mn", "2a", 0, 0, 0], ["Sc", "2d", 0.5, 0, 0.5], ["S", "4e", 0.1062, 0.179, 0.4318], ["S", "4e", 0.2554, 0.6745, 0.4398], ["S", "4e", 0.3774, 0.0398, 0.2391]], "relaxed_in": "r²SCAN", "starting_structure": "a calculated one from the Alexandria database"}, "values": {"magnetic_order": "antiferromagnetic", "kind_of_order_is_decided_in_this_method": true, "net_moment_μB_per_formula_unit": 0.0, "site_moments_μB": {"Mn": [3.64, -3.64], "S1": [0.04, -0.04], "S2": [0.03, -0.03], "S3": [0.03, -0.03]}, "list_of_orders": [{"order": "the ground state's order (spins opposed in none of the Mn–Mn pairs at 6.30 Å, half at 6.58 Å and all at 7.05 Å)", "energy_meV_per_magnetic_atom": -5.9}, {"order": "spins opposed in all of the Mn–Mn pairs at 6.30 Å, half at 6.58 Å and all at 7.05 Å", "energy_meV_per_magnetic_atom": -5.4}, {"order": "spins opposed in all of the Mn–Mn pairs at 6.30 Å, half at 6.58 Å and none at 7.05 Å", "energy_meV_per_magnetic_atom": -2.5}, {"order": "parallel spins", "energy_meV_per_magnetic_atom": 0}]}, "ground_state": {"method": "r²SCAN", "program": "dft", "energy_above_hull_meV_per_atom": 36}, "notes_on_the_results": {"notes": ["By their coarse meshes of k-points, the list's energies can be several meV off.", "Spins are parallel out to 6.30 Å, and opposed in half of the Mn–Mn pairs at 6.58 Å and in all at 7.05 Å. The spins form alternating (011) layers, 5.6 Å apart. With its spins parallel, the net moment is 4.00 μB per formula unit, which counts the spin outside the spheres too.", "This is the lowest state found from eight collinear starts. The list's distances and energies, per Mn, are from rougher runs with fewer k-points, on the structure relaxed from parallel spins. With the full k-points, and relaxed only where that promised a gain, this state lies 5.9 meV per Mn below parallel spins. Relaxing this order promised next to no gain, so its structure is the one to which the parallel start relaxed. In rougher runs, whose k-points may differ, another magnetic order has nearly the lowest one's energy, and a gap in r²SCAN that is about 0.4 eV narrower. The list leaves out further states, from +0.4 up. In the list, the state at 0 is a metal.", "Without a U, the gap in r²SCAN of a compound with moments on an open d shell can be several times too narrow."]}}